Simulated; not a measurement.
{"formula": "Ni6SnGe", "space_group": "P-6m2", "property": "orbital make-up of the electronic states", "method": {"name": "r²SCAN, with Löwdin's projections of the states", "program": "our DFT code", "known_error": "In our tests on 61 crystals, our DFT code and VASP agreed within 0.05 eV on a centre and 1 point on a share nine times in ten, but another choice of orbitals often changes a share by 10 to 60% of itself, and typically moves a centre by 0.1 eV, or by 0.3 for an early metal's d and 0.7 for a metal's p."}, "notes": ["Our DFT code projects the states on free atoms' orbitals, made orthogonal by Löwdin's method, and our own script averages over energy, so counts and shares are approximate.", "A shell's centre is the mean energy of the middle 80% of its filled states, over all its element's atoms, and its marks are the means around their 10% and 90% points. Its count includes its share of the bonds, so a formally empty shell has one too.", "Energies are from the Fermi level, and states are counted down to −12 eV, or −17 for Sn 5s, Sn 5p, Ge 4s and Ge 4p. A shell may have gaps between its marks, so its centre is a mean and needn't be a level. Weight in a distant band can pull a mark far out, and the centre too.", "Densities of states are of both spins, and are converged to about 5%, except beside narrow peaks and in dips. Those at the Fermi level are averaged over about 0.1 eV, so beside a steep edge they take in its tail.", "The rest of the states lies in shells that aren't named, such as most elements' outer s, or in no orbital, as between the atoms. Most metals' empty p shells aren't projected on, so their neighbours' counts and shares take in part of that weight.", "These states are calculated without spin–orbit coupling, which would split Sn 5p."], "values": {"filled_shells": {"Ni 3d": {"electrons_per_atom": 8.9, "centre_eV": -1.89, "lower_mark_eV": -3.8, "upper_mark_eV": -0.6}, "Sn 5s": {"electrons_per_atom": 1.4, "centre_eV": -8.9, "lower_mark_eV": -11.0, "upper_mark_eV": -4.0}, "Sn 5p": {"electrons_per_atom": 3.0, "centre_eV": -4.65, "lower_mark_eV": -7.4, "upper_mark_eV": -2.0}, "Ge 4s": {"electrons_per_atom": 1.5, "centre_eV": -9.73, "lower_mark_eV": -11.5, "upper_mark_eV": -4.5}, "Ge 4p": {"electrons_per_atom": 3.1, "centre_eV": -4.65, "lower_mark_eV": -7.2, "upper_mark_eV": -2.1}}, "states_at_the_fermi_level_per_eV_per_atom": 0.52, "mean_states_per_eV_per_atom_in_ranges_from_the_fermi_level": {"−1.5 to 0 eV": 2.06, "−0.3 to 0 eV": 0.98, "0 to 0.3 eV": 0.47, "0 to 1.5 eV": 0.45}, "shares_at_the_fermi_level_percent": {"Ni 3d": 80, "Ge 4p": 6, "Sn 5p": 4, "Sn 5s": 1, "Ge 4s": 1, "the rest": 7}, "states_at_the_fermi_level_per_eV_per_atom_of_its_element": {"Ni 3d": 0.56, "Sn 5s": 0.048, "Sn 5p": 0.19, "Ge 4s": 0.043, "Ge 4p": 0.25}}, "structure": {"cell": {"a": 5.144, "c": 4.125}, "sites": [["Ni", "3j", 0.5002, 0.4998, 0], ["Ni", "3k", 0.8262, 0.1738, 0.5], ["Sn", "1a", 0, 0, 0], ["Ge", "1d", "1/3", "2/3", 0.5]], "relaxed_in": "r²SCAN", "starting_structure": "a calculated one from the Alexandria database"}, "ground_state": {"method": "r²SCAN", "program": "our DFT code", "energy_above_hull_meV_per_atom": 50, "magnetic_order": "none"}, "notes_on_the_results": {"notes": ["Within 1.5 eV of the Fermi level the density of states, per eV and atom and averaged over about 0.1 eV, is highest (3.93) at −0.95 eV. It stays above half of that from −1.43 to −0.78 eV. Within 1.5 eV of the Fermi level it is lowest (0.32) at the upper end of that range.", "The remaining notes are on the crystal's structure and ground state.", "Another structure of this formula, one built by analogy with a form of Ni₆GeSi, in space group P4/mmm, lies 40 meV per atom below the crystal."]}, "run_times": {"this_property": ["Our DFT code, r²SCAN single point with density of states (8 atoms, 576 k-points, 3,600-point k-mesh for the density of states): 2.4 min on 4 vCPUs (Intel Xeon)."]}}